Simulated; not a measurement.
{"formula": "BePo", "space_group": "F-43m", "property": "piezoelectric response", "method": {"name": "r²SCAN, from the Berry phases and stresses of strained cells, the Born charges and the vibrations at Γ, at 0 K", "program": "dft", "known_error": "In our tests of r²SCAN on three crystals like wurtzite, d₃₃ was 2 to 20% from the measured one, and a soft crystal's coefficients, or those whose electrons' and atoms' parts largely cancel, can be much further off."}, "notes": ["The coefficients are the independent ones of one domain, in Voigt's notation, with x along a and y in the plane of a and b. e is for a held strain, and d for a free crystal. Both change sign in the inverted crystal.", "The values leave out spin–orbit coupling.", "The remaining notes are on the crystal's structure and ground state.", "Nearly all the compounds of Po from which the hull is built are copies of like elements' compounds, so a missing competing phase is likelier than usual.", "Without spin–orbit coupling, the gap in r²SCAN of a compound of Pb, Bi or Po can be far wider than the real one, as it is in PbTe and Bi₂Te₃.", "With spin–orbit coupling a gap in r²SCAN is usually too narrow, so it needn't be nearer the real one than the gap without."], "values": {"largest_longitudinal_e_C_per_m2": 0.36, "largest_longitudinal_d_pC_per_N": 4.2, "largest_shear_d_pC_per_N": 7.3, "size_of_hydrostatic_d_pC_per_N": null, "largest_longitudinal_g_mV_m_per_N": 47.4, "largest_thickness_coupling_k2_percent": 1.4, "largest_shear_thickness_coupling_k2_percent": 2.6, "largest_clamped_film_e31f_C_per_m2": 0.31, "largest_harvesting_figure_GPa": 1.1, "e_C_per_m2": {"e14": -0.31}, "d_pC_per_N": {"d14": -7.3}, "elastic_constants_GPa": {"C11": 84.6, "C12": 34.0, "C44": 42.8}}, "structure": {"cell": {"a": 5.87}, "sites": [["Be", "4a", 0, 0, 0], ["Po", "4c", 0.25, 0.25, 0.25]], "relaxed_in": "r²SCAN", "starting_structure": "a calculated one from the Materials Cloud three-dimensional crystals database, as copied in the data set Massive Atomic Diversity"}, "ground_state": {"method": "r²SCAN", "program": "dft", "energy_above_hull_meV_per_atom": 0, "magnetic_order": "none"}, "notes_on_the_results": {"notes": ["The longitudinal e is largest in size along [111], at −0.36 C/m². Of that, −0.70 comes from the electrons with the atoms held, and +0.34 from the atoms' shifts, which follow the vibration at 426 cm⁻¹ (96% Be, by kinetic energy).", "A plate's most nearly longitudinal thickness vibration has a coupling k² of up to 1.4%, with the plate's normal along [111]. Along it, the static permittivity with the cell held is 9.7, and the stiffness against stretching is 108 GPa. A shear thickness vibration's k² is up to 2.6%, with the normal along [110]. Its motion is along (x, y, z) = (0.00, 0.00, 1.00), with an e of 0.31 C/m² in size and a stiffness at zero field of 42.8 GPa. The static permittivity along that normal is 9.7.", "In a film that its substrate holds in the plane, the transverse coefficient e₃₁,f, which is the charge on its faces for a stretch in the plane, is up to 0.31 C/m² in size, with the film's normal along [001]. With that normal, e₃₁,f is −0.31 C/m² for a stretch along (x, y, z) = (0.71, 0.71, 0.00), against +0.31 for one across that. Of the −0.31, −0.61 comes from the electrons with the atoms held, and +0.30 from the atoms' shifts, which follow the vibration at 426 cm⁻¹ (96% Be, by kinetic energy). The harvesting figure e₃₁,f²/ε is up to 1.1 GPa, with the normal along [001], where the film's relative permittivity is 9.7.", "In size, the largest longitudinal d is 4.2 pC/N, along [111]. The largest voltage coefficient g of a plate with electrodes on its faces, which is d over the free crystal's permittivity, both along its normal, is 47.4 mV m/N, along [111]. The largest shear coefficient of any cut is 7.3 pC/N in size, with the field along [001], and the shear in the plane normal to the field. The crystal isn't polar, so an equal pressure on all sides gives no polarisation."]}, "run_times": {"this_property": ["r²SCAN DFPT Γ-point phonons, permittivity and Born charges with their ground state (2 atoms, 7×7×7 k-mesh, 8×8×8 k-mesh for the field's response in a reduced basis, 12×12×12 k-mesh for the sum of the electric susceptibility): 32 s on 4 vCPUs (Intel Xeon 6975P-C).", "r²SCAN single point with Berry-phase polarisation, 3 runs (2 atoms, 6×6×6 k-mesh): 3 to 9 s each on 4 vCPUs (Intel Xeon), summing to 17 s.", "Together these used 3.3 vCPU-minutes."]}}